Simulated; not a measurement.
{"formula": "NaAlF4", "space_group": "P2_1/c", "property": "Bader charges", "method": {"name": "r²SCAN, with Bader's analysis of the density", "program": "our DFT code", "known_error": "In our tests on over 100 crystals, our DFT code's and VASP's mean charges of an element differed by 0.01 e in the median, and by about 0.3 e at most, in perchlorates, where our DFT code's match a calculation with all the electrons."}, "notes": ["A Bader charge is not an oxidation state: in a salt it's usually smaller, and in an alloy it also counts how the atoms share the space.", "Our own script averages the atoms' charges, and gives any maximum of the density on a bond between two like atoms of a non-metal or metalloid to those atoms.", "The remaining notes are on the crystal's structure and ground state.", "The gap of a halide in r²SCAN is typically 25 to 35% too narrow, by our tests."], "caution": "The crystal's structure or ground state is in some doubt; see the notes after the results.", "structure": {"cell": {"a": 5.724, "b": 4.741, "c": 5.266, "beta": 106.78}, "sites": [["Na", "2a", 0, 0, 0], ["Al", "2d", 0.5, 0, 0.5], ["F", "4e", 0.2034, 0.1339, 0.4117], ["F", "4e", 0.4043, 0.725, 0.6996]], "relaxed_in": "r²SCAN", "starting_structure": "a calculated one from the Alexandria database"}, "values": {"mean_charges_e": {"Na": 0.91, "Al": 2.64, "F": -0.89}, "mean_basin_volumes_Å3": {"Na": 8.4, "Al": 3.0, "F": 14.2}}, "ground_state": {"method": "r²SCAN", "program": "our DFT code", "energy_above_hull_meV_per_atom": 11, "magnetic_order": "none"}, "notes_on_the_results": {"notes": ["The remaining notes are on the crystal's structure and ground state.", "Another structure of this formula, a measured one (COD 1507767) in space group Cmcm, lies 9 meV per atom below the crystal."]}, "run_times": {"this_property": ["Our DFT code, r²SCAN single point with Bader charges (12 atoms, 294 k-points): 28 s on 4 vCPUs (Intel Xeon)."]}}